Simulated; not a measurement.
{"formula": "K3CeSb2Te6", "space_group": "C2/m", "property": "Mössbauer parameters", "of": {"nucleus": "121Sb"}, "method": {"name": "r²SCAN+rVV10", "program": "dft", "known_error": "In our tests its isomer shifts missed 16 measured ones by 0.5 mm/s on average, and its quadrupole couplings missed 83 measured ones of various elements, three of them Sb's, by 10% in the median."}, "notes": ["The parameters are for atoms at rest. Velocities are for the γ ray of 37.13 keV. The coupling is eQVzz, for the ground level's tabulated quadrupole moment Q of −543 mb (Stone, IAEA, INDC(NDS)-0833, 2021).", "The hyperfine field rests on the calculated magnetic order, leaves out its orbital and dipolar parts, and isn't given as a value. At Sb in Pd₂MnSb it was 15% too large (Phys. Rev. C 13, OSTI 7362589).", "The isomer shift is against InSb, from the density at the nucleus by a straight line that is fitted to the measured shifts of 16 sites. In our tests that line put InSb itself at +0.47 mm/s, and not at zero. How well it ranks similar crystals hasn't been tested.", "Spin–orbit coupling is left out, which can move the gradients at and beside Ce, Sb and Te. In our tests it moved some heavy elements' by next to nothing, and Bi's in Bi₂Se₃ by over half.", "The gradients are those of the magnetic state, whose order, uneven filling of the orbitals or slight distortion can give a site a gradient or an asymmetry that the structure's symmetry forbids.", "The remaining notes are on the crystal's structure and ground state.", "r²SCAN leaves the 4f electron of trivalent Ce at the Fermi level, which can make an insulator a metal. A partly filled 4f shell has several states in r²SCAN, and a calculation can end in one that is up to 0.1 eV per atom above the lowest.", "With spin–orbit coupling a gap in r²SCAN+rVV10 is usually too narrow, so it needn't be nearer the real one than the gap without.", "r²SCAN+rVV10 can choose the wrong magnetic order, or give one to a crystal that really has none."], "caution": "The crystal's structure or ground state is in some doubt; see the notes after the results.", "structure": {"cell": {"a": 7.846, "b": 13.594, "c": 8.527, "beta": 107.91}, "sites": [["K", "2a", 0, 0, 0], ["K", "4g", 0, 0.3357, 0], ["Ce", "2d", 0, 0.5, 0.5], ["Sb", "4h", 0, 0.1672, 0.5], ["Te", "4i", 0.2266, 0, 0.7113], ["Te", "8j", 0.2428, 0.328, 0.712]], "relaxed_in": "r²SCAN+rVV10", "starting_structure": "a calculated one from the Alexandria database"}, "values": {"sites": {"Sb": {"isomer_shift_mm_per_s": -7.28, "quadrupole_coupling_mm_per_s": 0.73, "Vzz_1e21_V_per_m2": -1.67, "asymmetry": 0.07, "Vzz_axis": "at 56° to its shortest bond (to Te)", "contact_hyperfine_field_T": null}}}, "ground_state": {"method": "r²SCAN+rVV10", "program": "dft", "energy_above_hull_meV_per_atom": 8, "magnetic_order": "ferromagnetic", "kind_of_order_is_decided_in_this_method": false}, "notes_on_the_results": {"notes": ["At Sb the calculation gives a contact hyperfine field of −2.8 T, counted as positive along the crystal's net spin moment.", "The remaining notes are on the crystal's structure and ground state.", "The magnetic order is undecided, since the lowest states are too close to rank with confidence.", "The magnetic order is in doubt, since the runs that ranked the orders may have filled the orbitals differently.", "Beside the open 4f shell of trivalent Ce, the gap in r²SCAN+rVV10 usually opens at the 4f levels, and one of this size was typically a third of HSE06's in our tests."]}, "run_times": {"this_property": ["r²SCAN+rVV10 single point with electric field gradients, 2 runs (12 atoms, 100 k-points, spin-polarised): 49 to 59 s each on 16 vCPUs (Intel Xeon).", "r²SCAN+rVV10 single point (12 atoms, 100 k-points, spin-polarised): 84 s on 16 vCPUs (Intel Xeon).", "Together these used 51 vCPU-minutes."]}}